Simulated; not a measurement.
{"formula": "CH8BeF4LiNO", "space_group": "P2_1/c", "property": "phonon spectrum", "method": {"name": "harmonic phonons by finite displacements in r²SCAN+rVV10", "program": "The DFT code for the forces and phonopy 4.13 for the interpolation, with our own scripts for the force constants and sums", "known_error": "In our tests of r²SCAN on insulators without moments, the highest optical frequency at Γ, without any longitudinal shift, was typically 1.3% from the measured one (91 crystals) and the entropy at 298 K 1.2% (62), with nine in ten within about 6 and 4%, but one soft polar mode was 30% too low."}, "notes": ["The force constants are from frozen waves at 8 distinct wavevectors, on a superlattice that is at least 9 Å across.", "The LO–TO splitting is from Born charges and ε∞ found by perturbation theory with r²SCAN.", "The sums over the modes are given whether or not the crystal survives to each temperature, and leave out anharmonicity and thermal expansion.", "An instability between the calculated wavevectors could be missed, as could a weak one to a uniform strain.", "The Debye temperature is that of a Debye spectrum with the same mean frequency, and can lie far from the usual one, which rests on the sound waves.", "The dispersion's lines are in the reciprocal axes of the conventional cell, and run from Γ up to the wave that doubles the primitive cell. A point with * is interpolated, which is least sure for the lowest branches, and can make a real mode imaginary. At ζ = 0 the longitudinal modes have their shift for that direction. On a superlattice under 10 Å across, a low mode with * can be off by half or more, as one was in our test of HfVGe. Only the lowest and the highest modes are listed, and … stands for the rest.", "Wavevectors q are in the reciprocal axes of the conventional cell.", "The remaining notes are on the crystal's structure and ground state.", "The gap in r²SCAN+rVV10 is typically 20 to 30% too narrow, by our tests."], "caution": "Some of these results are doubtful; see the notes after them.", "structure": {"cell": {"a": 12.166, "b": 4.717, "c": 9.889, "beta": 98.98}, "sites": [["Li", "4e", 0.0058, 0.1737, 0.3502], ["Be", "4e", 0.1295, 0.1724, 0.1172], ["C", "4e", 0.3412, 0.7347, 0.485], ["O", "4e", 0.4573, 0.2286, 0.2824], ["N", "4e", 0.235, 0.7338, 0.3879], ["H", "4e", 0.17, 0.7321, 0.4428], ["H", "4e", 0.2281, 0.5867, 0.8285], ["H", "4e", 0.2284, 0.5582, 0.325], ["H", "4e", 0.3403, 0.5856, 0.0536], ["H", "4e", 0.3476, 0.538, 0.543], ["H", "4e", 0.3771, 0.2399, 0.2544], ["H", "4e", 0.4109, 0.7531, 0.4289], ["H", "4e", 0.4872, 0.086, 0.7599], ["F", "4e", 0.026, 0.2086, 0.6755], ["F", "4e", 0.1199, 0.655, 0.6122], ["F", "4e", 0.1325, 0.2149, 0.4734], ["F", "4e", 0.2353, 0.2517, 0.7209]], "relaxed_in": "r²SCAN+rVV10", "starting_structure": "a measured one from the Crystallography Open Database"}, "values": {"has_imaginary_modes": null, "highest_frequency_cm-1": 3608, "optical_frequencies_at_gamma_cm-1": [49, 54, 59, 62, 72, 76, 79, 81, 85, 88, 92, 95, 97, 100, 102, 104, 105, 106, 108, 111, 115, 115, 116, 121, 123, 125, 129, 135, 139, 140, 142, 149, 152, 157, 158, 158, 159, 161, 162, 179, 185, 186, 188, 192, 194, 202, 203, 206, 208, 218, 222, 231, 235, 243, 243, 252, 255, 261, 271, 274, 279, 286, 288, 340, 352, 352, 352, 355, 359, 364, 369, 379, 384, 386, 391, 400, 404, 412, 414, 417, 418, 450, 454, 457, 494, 501, 502, 505, 513, 521, 525, 545, 559, 568, 590, 591, 597, 605, 605, 612, 628, 664, 688, 732, 733, 745, 765, 777, 780, 784, 785, 795, 800, 800, 824, 869, 869, 895, 897, 913, 933, 963, 964, 964, 965, 968, 968, 970, 970, 1012, 1013, 1013, 1013, 1300, 1301, 1301, 1302, 1303, 1305, 1307, 1309, 1437, 1438, 1439, 1442, 1472, 1472, 1480, 1481, 1495, 1496, 1499, 1500, 1545, 1551, 1554, 1564, 1652, 1652, 1653, 1656, 1656, 1657, 1658, 1658, 1681, 1684, 1707, 1709, 3071, 3071, 3072, 3072, 3167, 3167, 3167, 3167, 3170, 3170, 3171, 3171, 3212, 3212, 3249, 3249, 3254, 3254, 3330, 3331, 3332, 3332, 3357, 3360, 3367, 3367, 3392, 3395, 3581, 3585, 3599, 3608], "frequencies_at_zone_boundary_cm-1": {"q = (1/2, 0, 0)": [20, 23, 42, 44, 54, 60, 64, 68, 74, 75, 82, 88, 89, 89, 92, 100, 101, 101, 101, 103, 106, 106, 110, 110, 112, 120, 121, 123, 127, 129, 134, 139, 140, 147, 152, 153, 157, 158, 162, 162, 168, 168, 181, 183, 185, 186, 188, 194, 203, 206, 207, 207, 217, 224, 229, 233, 243, 247, 252, 260, 264, 269, 274, 275, 288, 288, 340, 351, 353, 353, 355, 359, 364, 369, 379, 385, 386, 391, 400, 405, 412, 415, 416, 419, 450, 457, 457, 495, 500, 503, 506, 513, 525, 527, 545, 559, 568, 590, 590, 598, 602, 614, 615, 633, 664, 688, 732, 733, 748, 770, 772, 780, 784, 787, 796, 799, 824, 862, 869, 869, 899, 900, 907, 936, 964, 964, 964, 965, 968, 969, 969, 970, 1013, 1013, 1013, 1013, 1300, 1301, 1302, 1302, 1303, 1305, 1307, 1308, 1437, 1438, 1439, 1442, 1472, 1472, 1480, 1481, 1495, 1496, 1500, 1500, 1551, 1551, 1555, 1563, 1651, 1653, 1654, 1655, 1656, 1657, 1658, 1659, 1681, 1684, 1707, 1709, 3071, 3071, 3072, 3072, 3167, 3167, 3167, 3167, 3170, 3170, 3171, 3171, 3212, 3212, 3249, 3249, 3253, 3255, 3331, 3331, 3332, 3332, 3360, 3361, 3364, 3371, 3392, 3400, 3581, 3599, 3606, 3608], "q = (0, 0, 1/2)": [42, 42, 47, 47, 57, 57, 61, 61, 77, 77, 83, 83, 91, 91, 98, 98, 101, 101, 104, 104, 106, 106, 111, 111, 115, 115, 120, 120, 129, 129, 141, 141, 141, 141, 146, 146, 154, 154, 160, 160, 163, 163, 171, 171, 190, 190, 197, 197, 203, 203, 209, 209, 219, 219, 237, 237, 249, 249, 260, 260, 271, 271, 277, 277, 283, 283, 341, 341, 353, 353, 365, 365, 370, 370, 388, 388, 389, 389, 392, 392, 414, 414, 416, 416, 452, 452, 479, 479, 506, 506, 513, 513, 524, 524, 553, 553, 581, 581, 591, 591, 611, 611, 617, 617, 678, 678, 732, 732, 761, 761, 773, 773, 792, 792, 795, 795, 811, 811, 888, 888, 904, 904, 928, 928, 965, 965, 967, 967, 969, 969, 972, 972, 1013, 1013, 1013, 1013, 1300, 1300, 1302, 1302, 1304, 1304, 1308, 1308, 1438, 1438, 1440, 1440, 1472, 1472, 1481, 1481, 1496, 1496, 1500, 1500, 1550, 1550, 1559, 1559, 1653, 1653, 1655, 1655, 1656, 1656, 1658, 1658, 1683, 1683, 1708, 1708, 3071, 3071, 3072, 3072, 3167, 3167, 3167, 3167, 3170, 3170, 3171, 3171, 3212, 3212, 3251, 3251, 3254, 3254, 3330, 3330, 3332, 3332, 3363, 3363, 3369, 3369, 3394, 3394, 3583, 3583, 3603, 3603], "q = (1/2, 0, 1/2)": [43, 43, 51, 51, 54, 54, 58, 58, 68, 68, 84, 84, 90, 90, 96, 96, 103, 103, 106, 106, 111, 111, 115, 115, 118, 118, 121, 121, 129, 129, 135, 135, 144, 144, 147, 147, 155, 155, 157, 157, 164, 164, 174, 174, 186, 186, 198, 198, 199, 199, 208, 208, 219, 219, 233, 233, 255, 255, 264, 264, 269, 269, 273, 273, 284, 284, 341, 341, 351, 351, 366, 366, 370, 370, 388, 388, 389, 389, 392, 392, 414, 414, 417, 417, 452, 452, 481, 481, 506, 506, 509, 509, 524, 524, 553, 553, 581, 581, 591, 591, 608, 608, 622, 622, 678, 678, 733, 733, 758, 758, 775, 775, 788, 788, 803, 803, 809, 809, 894, 894, 901, 901, 922, 922, 965, 965, 966, 966, 969, 969, 972, 972, 1013, 1013, 1013, 1013, 1301, 1301, 1302, 1302, 1304, 1304, 1308, 1308, 1438, 1438, 1440, 1440, 1472, 1472, 1481, 1481, 1496, 1496, 1500, 1500, 1551, 1551, 1559, 1559, 1653, 1653, 1656, 1656, 1656, 1656, 1657, 1657, 1682, 1682, 1708, 1708, 3071, 3071, 3072, 3072, 3167, 3167, 3167, 3167, 3170, 3170, 3171, 3171, 3212, 3212, 3252, 3252, 3253, 3253, 3331, 3331, 3332, 3332, 3360, 3360, 3371, 3371, 3396, 3396, 3587, 3587, 3602, 3602], "q = (0, 1/2, 0)": [55, 55, 64, 64, 77, 77, 85, 85, 91, 91, 99, 99, 100, 100, 104, 104, 106, 106, 112, 112, 114, 114, 119, 119, 122, 122, 130, 130, 133, 133, 137, 137, 145, 145, 146, 146, 162, 162, 164, 164, 170, 170, 181, 181, 188, 188, 190, 190, 195, 195, 204, 204, 221, 221, 237, 237, 248, 248, 261, 261, 276, 276, 287, 287, 292, 292, 304, 304, 332, 332, 337, 337, 350, 350, 373, 373, 392, 392, 396, 396, 423, 423, 431, 431, 470, 470, 480, 480, 493, 493, 515, 515, 531, 531, 558, 558, 600, 600, 605, 605, 610, 610, 616, 616, 712, 712, 726, 726, 778, 778, 789, 789, 803, 803, 809, 809, 821, 821, 845, 845, 872, 872, 903, 903, 962, 962, 963, 963, 981, 981, 984, 984, 1010, 1010, 1012, 1012, 1300, 1300, 1302, 1302, 1306, 1306, 1311, 1311, 1433, 1433, 1434, 1434, 1480, 1480, 1483, 1483, 1489, 1489, 1489, 1489, 1540, 1540, 1553, 1553, 1635, 1635, 1645, 1645, 1679, 1679, 1679, 1679, 1696, 1696, 1702, 1702, 3071, 3071, 3071, 3071, 3168, 3168, 3168, 3168, 3170, 3170, 3171, 3171, 3249, 3249, 3250, 3250, 3322, 3322, 3326, 3326, 3342, 3342, 3345, 3345, 3366, 3366, 3372, 3372, 3588, 3588, 3591, 3591], "q = (1/2, 1/2, 0)": [55, 55, 64, 64, 78, 78, 83, 83, 94, 94, 98, 98, 101, 101, 102, 102, 104, 104, 112, 112, 116, 116, 119, 119, 125, 125, 131, 131, 135, 135, 137, 137, 142, 142, 145, 145, 160, 160, 165, 165, 170, 170, 181, 181, 186, 186, 192, 192, 199, 199, 202, 202, 220, 220, 239, 239, 246, 246, 262, 262, 276, 276, 286, 286, 293, 293, 304, 304, 332, 332, 337, 337, 351, 351, 374, 374, 392, 392, 396, 396, 423, 423, 431, 431, 470, 470, 480, 480, 493, 493, 515, 515, 531, 531, 558, 558, 600, 600, 606, 606, 609, 609, 616, 616, 712, 712, 726, 726, 778, 778, 789, 789, 803, 803, 809, 809, 822, 822, 845, 845, 872, 872, 903, 903, 961, 961, 963, 963, 981, 981, 984, 984, 1010, 1010, 1012, 1012, 1300, 1300, 1302, 1302, 1306, 1306, 1310, 1310, 1433, 1433, 1434, 1434, 1480, 1480, 1483, 1483, 1489, 1489, 1489, 1489, 1540, 1540, 1553, 1553, 1635, 1635, 1645, 1645, 1679, 1679, 1679, 1679, 1696, 1696, 1702, 1702, 3071, 3071, 3071, 3071, 3168, 3168, 3168, 3168, 3170, 3170, 3171, 3171, 3249, 3249, 3250, 3250, 3322, 3322, 3326, 3326, 3342, 3342, 3344, 3344, 3366, 3366, 3372, 3372, 3588, 3588, 3591, 3591], "q = (0, 1/2, 1/2)": [58, 58, 61, 61, 78, 78, 89, 89, 90, 90, 98, 98, 101, 101, 102, 102, 110, 110, 112, 112, 119, 119, 119, 119, 122, 122, 130, 130, 133, 133, 140, 140, 140, 140, 142, 142, 163, 163, 168, 168, 169, 169, 172, 172, 186, 186, 192, 192, 199, 199, 200, 200, 228, 228, 230, 230, 250, 250, 268, 268, 269, 269, 285, 285, 290, 290, 307, 307, 334, 334, 338, 338, 356, 356, 371, 371, 382, 382, 404, 404, 426, 426, 428, 428, 470, 470, 481, 481, 495, 495, 506, 506, 537, 537, 559, 559, 601, 601, 604, 604, 612, 612, 613, 613, 716, 716, 723, 723, 779, 779, 787, 787, 806, 806, 806, 806, 831, 831, 835, 835, 882, 882, 895, 895, 962, 962, 962, 962, 982, 982, 983, 983, 1011, 1011, 1011, 1011, 1301, 1301, 1301, 1301, 1308, 1308, 1309, 1309, 1433, 1433, 1434, 1434, 1481, 1481, 1483, 1483, 1489, 1489, 1489, 1489, 1546, 1546, 1547, 1547, 1640, 1640, 1640, 1640, 1679, 1679, 1679, 1679, 1699, 1699, 1699, 1699, 3071, 3071, 3072, 3072, 3168, 3168, 3168, 3168, 3171, 3171, 3171, 3171, 3249, 3249, 3250, 3250, 3323, 3323, 3326, 3326, 3343, 3343, 3344, 3344, 3368, 3368, 3370, 3370, 3590, 3590, 3590, 3590], "q = (1/2, 1/2, 1/2)": [58, 58, 61, 61, 83, 83, 85, 85, 91, 91, 96, 96, 103, 103, 104, 104, 107, 107, 112, 112, 116, 116, 118, 118, 128, 128, 129, 129, 132, 132, 138, 138, 139, 139, 143, 143, 163, 163, 166, 166, 169, 169, 172, 172, 190, 190, 194, 194, 196, 196, 199, 199, 228, 228, 231, 231, 249, 249, 266, 266, 270, 270, 286, 286, 288, 288, 307, 307, 334, 334, 338, 338, 356, 356, 371, 371, 383, 383, 404, 404, 426, 426, 428, 428, 470, 470, 481, 481, 495, 495, 506, 506, 537, 537, 559, 559, 601, 601, 604, 604, 612, 612, 614, 614, 716, 716, 722, 722, 779, 779, 787, 787, 806, 806, 806, 806, 832, 832, 835, 835, 882, 882, 895, 895, 961, 961, 963, 963, 983, 983, 983, 983, 1011, 1011, 1011, 1011, 1301, 1301, 1301, 1301, 1308, 1308, 1309, 1309, 1433, 1433, 1434, 1434, 1481, 1481, 1483, 1483, 1489, 1489, 1489, 1489, 1546, 1546, 1547, 1547, 1640, 1640, 1640, 1640, 1679, 1679, 1679, 1679, 1699, 1699, 1699, 1699, 3071, 3071, 3072, 3072, 3168, 3168, 3168, 3168, 3171, 3171, 3171, 3171, 3249, 3249, 3250, 3250, 3322, 3322, 3326, 3326, 3343, 3343, 3344, 3344, 3369, 3369, 3369, 3369, 3590, 3590, 3590, 3590]}, "dispersion_cm-1": {"(ζ, 0, 0)": {"ζ = 0": [0, 0, 0, 49, 54, 59, 62, 72, 76, 79, 81, 85, 88, 92, 95, 98, 100, "…", 3400, 3581, 3599, 3606, 3608], "ζ = 1/4*": [13, 14, 32, 46, 50, 59, 63, 74, 75, 76, 83, 84, 89, 91, 94, "…", 3400, 3581, 3599, 3606, 3608], "ζ = 1/2": [20, 23, 42, 44, 54, 60, 64, 68, 74, 75, 82, 88, 89, 89, 92, "…", 3400, 3581, 3599, 3606, 3608]}, "(0, ζ, 0)": {"ζ = 0": [0, 0, 0, 49, 53, 59, 62, 72, 76, 79, 81, 85, 88, 92, 96, 97, 100, "…", 3395, 3581, 3585, 3600, 3608], "ζ = 1/4*": [34, 42, 49, 61, 62, 64, 74, 79, 81, 83, 93, 94, 96, 97, 101, "…", 3381, 3582, 3585, 3596, 3602], "ζ = 1/2": [55, 55, 64, 64, 77, 77, 85, 85, 91, 91, 99, 99, 100, 100, 104, 104, 106, 106, 112, 112, 114, 114, 119, 119, 122, 122, 130, 130, 133, 133, "…", 3345, 3345, 3366, 3366, 3372, 3372, 3588, 3588, 3591, 3591]}, "(0, 0, ζ)": {"ζ = 0": [0, 0, 0, 49, 54, 59, 62, 72, 76, 79, 81, 85, 88, 92, 95, 97, 100, "…", 3395, 3581, 3586, 3599, 3608], "ζ = 1/4*": [20, 25, 42, 51, 55, 57, 58, 70, 75, 77, 79, 85, 89, 92, 98, "…", 3395, 3582, 3585, 3600, 3606], "ζ = 1/2": [42, 42, 47, 47, 57, 57, 61, 61, 77, 77, 83, 83, 91, 91, 98, 98, 101, 101, 105, 105, 106, 106, 111, 111, 115, 115, 120, 120, 129, 129, "…", 3363, 3363, 3369, 3369, 3394, 3394, 3583, 3583, 3603, 3603]}}, "density_of_states": {"bin_width_cm-1": 200, "percent_of_modes": [24, 15, 9, 8, 9, 2, 4, 8, 6, 0, 0, 0, 0, 0, 0, 6, 8, 2, 0]}, "mean_frequency_cm-1": 1055, "mean_frequency_by_element_cm-1": {"Li": 458, "Be": 722, "C": 702, "O": 343, "N": 703, "H": 1729, "F": 294}, "debye_temperature_of_the_mean_frequency_K": 2024, "widest_gap_cm-1": 1359, "branch_groups": [{"branches": 84, "range_cm-1": [0, 431], "kinetic_energy_percent": {"F": 46, "H": 17, "O": 13}}, {"branches": 10, "range_cm-1": [450, 537], "kinetic_energy_percent": {"Li": 58, "F": 40}}, {"branches": 2, "range_cm-1": [545, 561], "kinetic_energy_percent": {"Li": 75, "F": 23}}, {"branches": 8, "range_cm-1": [568, 633], "kinetic_energy_percent": {"H": 49, "F": 33, "Li": 16}}, {"branches": 20, "range_cm-1": [664, 936], "kinetic_energy_percent": {"Be": 47, "H": 40, "F": 10}}, {"branches": 8, "range_cm-1": [961, 984], "kinetic_energy_percent": {"H": 91}}, {"branches": 4, "range_cm-1": [1010, 1013], "kinetic_energy_percent": {"C": 44, "N": 41, "H": 15}}, {"branches": 8, "range_cm-1": [1300, 1311], "kinetic_energy_percent": {"H": 69, "C": 16, "N": 14}}, {"branches": 4, "range_cm-1": [1433, 1442], "kinetic_energy_percent": {"H": 86, "C": 13}}, {"branches": 8, "range_cm-1": [1472, 1501], "kinetic_energy_percent": {"H": 97}}, {"branches": 4, "range_cm-1": [1540, 1564], "kinetic_energy_percent": {"H": 88, "N": 12}}, {"branches": 12, "range_cm-1": [1635, 1712], "kinetic_energy_percent": {"H": 96}}, {"branches": 4, "range_cm-1": [3071, 3072], "kinetic_energy_percent": {"H": 98}}, {"branches": 8, "range_cm-1": [3167, 3171], "kinetic_energy_percent": {"H": 90}}, {"branches": 16, "range_cm-1": [3212, 3402], "kinetic_energy_percent": {"H": 94}}, {"branches": 4, "range_cm-1": [3581, 3608], "kinetic_energy_percent": {"H": 94}}], "zero_point_energy_meV_per_atom": 196.2, "vibrational_free_energy_meV_per_atom": {"50 K": 196, "100 K": 195, "200 K": 187, "298 K": 176, "600 K": 116, "1000 K": -3}, "vibrational_entropy_J_per_K_mol_atoms": {"50 K": 1.3, "100 K": 4.2, "200 K": 9.4, "298 K": 13.7, "600 K": 23.8, "1000 K": 33.1}, "isochoric_heat_capacity_J_per_K_mol_atoms": {"50 K": 2.6, "100 K": 5.8, "200 K": 9.5, "298 K": 12.0, "600 K": 16.6, "1000 K": 19.7}, "isochoric_specific_heat_at_298_K_J_per_g_K": 1.44, "mean_on_site_force_constant_N_per_m": {"Li": 94, "Be": 310, "C": 868, "O": 544, "N": 1007, "H": 255, "F": 138}, "rms_displacement_along_one_axis_at_298_K_Å": null, "rms_displacement_along_one_axis_at_0_K_Å": null, "rms_displacement_by_axis_at_298_K_Å": null}, "ground_state": {"method": "r²SCAN+rVV10", "program": "dft", "energy_above_hull_meV_per_atom": 34, "magnetic_order": "none"}, "notes_on_the_results": {"notes": ["The mode of 20 cm⁻¹ at q = (1/2, 0, 0) is within the calculation's noise of zero, and so might be imaginary.", "The optical frequencies at Γ are without the shift of the longitudinal modes, which takes none above the highest.", "The zone's boundary is listed only where a wave doubles the cell. The softest mode there has 67% of its kinetic energy on F and 11% on N, and moves the atoms mostly along b.", "A mode at Γ or on the zone's boundary is too soft, beside the calculation's noise, to be sure of its frequency or that it's real, so the displacements are unsettled and may be far off, and the sums at 50 to 200 K are less sure than the rest.", "The remaining notes are on the crystal's structure and ground state.", "Its volume ends 6% smaller than in the measured structure from which it began. The calculation leaves out thermal and zero-point expansion."]}, "run_times": {"this_property": ["r²SCAN+rVV10 single point, 462 runs: from 10 s (68 atoms, 32 k-points) to 1.9 min (136 atoms, 16 k-points) on 16 vCPUs, summing to 5.1 h.", "r²SCAN DFPT permittivity and Born charges with their ground state (68 atoms, 24 k-points, further k-points of its own for the field's response): 27 s on 16 vCPUs (Intel Xeon).", "phonopy, phonon spectrum and thermal properties from given force constants (68 atoms): 28 s on 4 vCPUs (AMD EPYC).", "phonopy, phonon density of states from given force constants (68 atoms): 9 s on 4 vCPUs (AMD EPYC).", "phonopy, phonon dispersion from given force constants (68 atoms): 4 s on 4 vCPUs (AMD EPYC).", "Together these used 81 vCPU-hours."]}}